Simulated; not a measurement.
{"formula": "Sr2Ca6IrPd", "space_group": "Fm-3m", "property": "magnetic moments under pressure", "method": {"name": "r²SCAN, from cells of slightly less and more volume with the shape and atoms relaxed, at 0 K", "program": "dft", "known_error": "In our tests of r²SCAN on three strongly magnetic metals, the net moment's fall with pressure was within 12% of the measured one in two of them, but three times too small in YFe₂, and in 29 crystals whose d ln m/d ln V was 1 or more, another meta-GGA found no magnetic order in half, and typically differed by a factor of two in the rest."}, "notes": ["The values leave out spin–orbit coupling.", "The remaining notes are on the crystal's structure and ground state.", "r²SCAN can give a metal moments that are too large, or that the real one lacks, and can choose the wrong order."], "structure": {"cell": {"a": 11.403}, "sites": [["Sr", "8c", 0.25, 0.25, 0.25], ["Ca", "24e", 0.2452, 0, 0], ["Ir", "4a", 0, 0, 0], ["Pd", "4b", 0.5, 0.5, 0.5]], "relaxed_in": "r²SCAN", "starting_structure": "a calculated one from the Alexandria database"}, "values": {"log_moment_slope_with_log_volume": -1.03, "hydrostatic_bulk_modulus_GPa": 27.5}, "ground_state": {"method": "r²SCAN", "program": "dft", "energy_above_hull_meV_per_atom": 41, "magnetic_order": "ferromagnetic"}, "notes_on_the_results": {"notes": ["With 2% less and more volume (steps of 0.02 in ln V), and the shape and atoms relaxed, in the same magnetic order, the pressure changes by +0.57 and −0.53 GPa, which is a bulk modulus of 27.5 GPa.", "The integral of the spin density's size, which is 0.22 μB per atom, changes by +1.83% when squeezed and by −2.30% when stretched, so d ln m/d ln V is −1.03. The net moment changes by +0.040 and −0.048 μB per formula unit."]}, "run_times": {"this_property": ["r²SCAN relaxation in a fixed cell, 6 runs (10 atoms, 6×6×6 k-mesh, spin-polarised): from 15 s to 27 s (both of those: 3 steps) on 16 vCPUs (AMD EPYC), summing to 2.1 min."]}}